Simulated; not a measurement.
{"formula": "Rb2NaHfOF5", "space_group": "I4mm", "property": "band gap", "method": {"name": "HSE06, without phonons or spin–orbit coupling, but for the values that name the coupling", "program": "dft"}, "notes": ["The change that spin–orbit coupling makes to the gap is from HSE06 made self-consistent with it."], "structure": {"cell": {"a": 6.106, "c": 8.764}, "sites": [["Rb", "4b", 0, 0.5, 0], ["Na", "2a", 0, 0, 0.238], ["Hf", "2a", 0, 0, 0.7627], ["O", "2a", 0, 0, 0.975], ["F", "2a", 0, 0, 0.5114], ["F", "8c", 0.2356, 0.2356, 0.7387]], "relaxed_in": "r²SCAN", "starting_structure": "a calculated one from the Alexandria database"}, "values": {"band_gap_eV": 6.62, "gap_type": "direct", "valence_top_at": "Γ", "conduction_bottom_at": "Γ", "least_direct_gap_eV": 6.62, "band_gap_with_spin_orbit_eV": 6.59, "least_direct_gap_with_spin_orbit_eV": 6.59}, "ground_state": {"method": "r²SCAN", "program": "dft", "energy_above_hull_meV_per_atom": 17, "band_gap_eV": 5.68, "band_gap_with_spin_orbit_eV": 5.65, "magnetic_order": "none"}, "notes_on_the_results": {"on_the_method": {"known_error": "In our tests on 19 crystals other than halides to which it gave over 6 eV, HSE06 missed the measured gap, mostly an edge of absorption, by 0.65 eV on average, and was usually too narrow."}}, "run_times": {"this_property": ["HSE06 single point with band energies (10 atoms, 3×3×3 k-mesh, bands at 4 k-points): 9 s on 16 vCPUs (Intel Xeon).", "HSE06 single point (10 atoms, 3×3×3 k-mesh): 5 s on 16 vCPUs (AMD EPYC).", "HSE06+SOC single point (10 atoms, 3×3×3 k-mesh): 46 s on 16 vCPUs (Intel Xeon).", "Together these used 16 vCPU-minutes."]}}